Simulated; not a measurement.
{"fragment": "CoH", "formula": "CoH", "face": "Co(0001)", "about": "Part of a network of reactions for the thermal atomic layer deposition of Co on itself. The slab was cut from the crystal at rev-vdW-DF2's lattice (a = 2.478, c = 4.003 Å), and is 6.0 Å thick, with its lowest 50% of atoms held. It's a magnet in rev-vdW-DF2, with up to 1.7 μB on an atom, and the learned potentials that proposed its structures take no spin. In rev-vdW-DF2's tests of this slab with Cl, CO and an adatom, a finer k-mesh than the energies' moved an energy of adsorption by up to 0.02 eV (1.2%), a wider cell (where the site was the same) by 0.01 eV (0.7%), and more held layers by 0.02 eV (0.9%), where the percentages are of those energies' mean size. r²SCAN+rVV10 makes the clean slab a stronger magnet than rev-vdW-DF2 does (1.80 μB an atom against 1.67), and can stand apart on it: counted from CH₄ and H₂, it puts a C atom 0.67 eV higher, against at most 0.13 on the pure metals without spin.", "method": "Plane-wave PAW DFT. rev-vdW-DF2 made the structures and vibrations, from starts that learned potentials proposed, and r²SCAN+rVV10, optB88-vdW and RPBE are single points on those structures. optB88-vdW is close kin to rev-vdW-DF2, so their agreement shows little, and RPBE has no dispersion, so it binds large fragments too weakly. A star marks what is adsorbed. Each fragment is alone in its cell on a clean face, where a film that grows is crowded and rough. Energies are electronic, with no zero-point energy unless they say so. The slab is Co64, with its lowest 32 atoms held, in a cell of 0.85 nm² by 20 Å, with a dipole correction. Its k-mesh is 2×2 shifted for structures and 3×3 shifted for energies, which are extrapolated from a Gaussian smearing of 0.2 eV. Each energy had a search for lower electronic states. rev-vdW-DF2's also tested for a magnet, and the other methods have spin only where it found one. Free molecules and solids were relaxed in rev-vdW-DF2 too, in cells and meshes of their own, and each method has one cutoff for them and the slab. Atoms count as bonded within 1.22 times the sum of their covalent radii plus 0.1 Å, and hollows of different stacking aren't told apart. Wavenumbers are with the slab held still, so by the reduced mass the stretch of a bond to one of its atoms is too low, by up to about half where that atom is much the lighter.", "search": "The learned potential PET-MAD relaxed 32 starts, which were made by docking it at random sites. It then tried 16 changes to the lowest. Another learned potential relaxed 48 more starts. DFT relaxed 6 of the proposed structures.", "known_errors": ["Against 9 binding energies of H, O and small molecules on Ru, Rh and Ir, derived from measurements, the mean absolute error was 0.33 eV (29% of the mean size) in rev-vdW-DF2, 0.49 (43%) in r²SCAN+rVV10, 0.33 (29%) in optB88-vdW and 0.29 (25%) in RPBE. In rev-vdW-DF2, all of them were too strong. RPBE's error is mostly that of NH₃ and two alkanes, which it binds too weakly or not at all. In rev-vdW-DF2, 7 differences between them of over 0.2 eV (0.61 on average) were 25% off, and 100% had the right sign. So rev-vdW-DF2 missed our pass mark (0.2 eV and 25%, with differences under 50% off and 85% right in sign). Trends between faces are barely tested. No measured case had a halogen, a precursor or a large ligand, or was on Mo or a compound.", "In all 26 whole reactions that were checked against tabulated enthalpies (of metal halides, carbonyls and RuO₄), all four methods put the way from the gaseous precursor to the film too far uphill, by a mean 1.6 to 1.9 eV a molecule (47% to 57% of the mean size). Their spread doesn't show this error, and how it's shared among the steps is unknown.", "A random 75 early fragments were searched again, about three times as hard and from another seed. In rev-vdW-DF2 that found a state over 0.1 eV lower (3% of a mean formation energy) in 6 of them, by at most 0.8 eV. The larger ones among them had had about 50 to 65 starts on PET-MAD, where later ones have 112."], "first_starts_that_became_something_else_on_PET-MAD": {"Co* + H*": 2}, "formation_energy_eV": {"reaction": "Co(solid) + 0.5 H2(g) → CoH*", "rev-vdW-DF2": 0.77, "r²SCAN+rVV10": 0.65, "optB88-vdW": 0.78, "RPBE": 0.85, "range": "0.20 eV, 26% of their mean size (0.13 eV without RPBE)", "signs": "agree"}, "in_rev-vdW-DF2": {"bonded": "Co to 3 Co; H to 3 Co", "bonds_to_the_slab_Å": {"Co1–Co(s)": [2.19, 2.3, 2.31], "H2–Co(s)": [1.78, 1.8, 1.82]}, "own_bonds_Å": {"Co1–H2": 1.81}, "bader_charge_e": -0.13, "bader_charges_e": {"Co1": 0.15, "H2": -0.29}, "work_function_eV": {"clean": 5.21, "with_it": 4.71}, "d_band_centre_of_the_bonded_atoms_when_clean_eV": -1.39, "moment_of_the_cell_μB": {"clean": 106.89, "with_it": 108.47}, "largest_move_of_a_slab_atom_Å": 0.1, "wavenumbers_cm-1": "87 139 229 522 882 964", "poses_and_their_eV_above_it_on_the_structures_mesh": [["Co to 3 Co; H to 3 Co", 0.0], ["Co to 3 Co; H to 1 Co", 0.02], ["Co to 3 Co; H to 1 Co", 0.14]], "structure_Å": "Co1 0.00 0.00 1.72; H2 0.02 -1.70 1.11; Co(s) 1.28 -0.96 0.07; Co(s) 0.01 1.32 -0.03; Co(s) -1.27 -0.96 0.07; Co(s) 0.01 -3.11 0.02"}, "doubts": ["Some of these results are doubtful; see the notes after them."], "notes_on_the_results": {"doubts": ["In DFT 1 of its 6 starts didn't stay whole, and the lowest of those became Co* + H*, so this minimum may be a high and short-lived one, whose energy is no guide to how strongly the face binds it."]}, "run_times": ["a search for a fragment's poses with the learned potential PET-MAD (66 atoms): 102 s on 16 vCPUs (AMD EPYC).", "relaxations with a learned potential, and not DFT (66 atoms): 4 s on one shared H100.", "rev-vdW-DF2 relaxation of a slab, 7 runs (64 to 66 atoms): 82 to 550 s each on 16 vCPUs (AMD EPYC, Intel Xeon).", "rev-vdW-DF2 single point on a slab, with a search for lower electronic states, 3 runs (64 to 66 atoms): 121 to 186 s each on 16 vCPUs (AMD EPYC, Intel Xeon).", "r²SCAN+rVV10 single point on a slab, with a search for lower electronic states, 2 runs (64 to 66 atoms): 273 to 310 s each on 16 vCPUs (AMD EPYC).", "optB88-vdW single point on a slab, with a search for lower electronic states, 2 runs (64 to 66 atoms): 120 to 158 s each on 16 vCPUs (AMD EPYC, Intel Xeon).", "RPBE single point on a slab, with a search for lower electronic states, 2 runs (64 to 66 atoms): 286 to 399 s each on 16 vCPUs (Intel Xeon).", "rev-vdW-DF2 force constants of an adsorbate by finite differences in the DFT code (66 atoms): 372 s on 16 vCPUs (AMD EPYC)."]}